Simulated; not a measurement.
{"material": "amorphous Ti₀.₆Be₀.₄O₁.₆ on monolayer WS₂", "family": "amorphous insulators on monolayer channels", "design": {"channel": "WS2", "host": "Ti", "guest": "Be", "share": 0.4, "nitrogen": 0}, "what": "one cell of amorphous Ti₀.₆Be₀.₄O₁.₆", "formula": "Be18Ti27O72", "method": "Quenched from the melt with the learned potential PET-MAD, which also gave the vibrations, and relaxed with its cell in r²SCAN (our DFT code). The gap with vibrations is from one snapshot, so its difference from the gap at rest is noisy. A gap is at Γ. It passes over one filled level for every 20 anions, and up to as many empty ones that are spread over fewer than ten atoms. The optical permittivity is from r²SCAN in VASP.", "check_against_measurements": {"summary": "This method failed its check, against 20 barriers for holes by photoemission on MoS₂ and WS₂ of one or more layers. A change of insulator was 1.31 eV off (root mean square), where 0.5 was allowed and predicting no change gives 1.28. The values were 1.0 eV off, and the worst, one each of TiO₂ and ZnO, 2.5 eV. Three changes of channel on silica were 0.95 eV off, against 0.57. Six conduction edges by internal photoemission were from 0.4 eV too low to 1.4 eV too high. These figures are from before hydrogen was tethered to the anions in the melt. The channel's gap, which the barrier for electrons subtracts, is unchecked, as are the density, the permittivity and the bonds.", "properties": {}}, "caveats": ["By our own rule, a cell is partly crystallised if its cations' strongest Bragg peak is over half a perfect crystal's. Glassy ones have 0.15 to 0.4 of it, and some lie between.", "The hybrid's gaps of these glasses can miss those of real films by about 2 eV either way. Silica's is 9.9 eV against a measured 8.9 (Afanas'ev and Stesmans, 2000)."], "quench_ps": 14.7, "partly_crystallised": false, "density_g_cm3": 3.274, "optical_permittivity_zz": 4.317, "gap_ev": {"r2scan": 3.198, "hse06": 4.399, "dielectric_dependent_pbe0": 4.988, "dielectric_dependent_pbe0_with_vibrations": 4.85}, "cations": {"Be": {"anions_around": 3.556, "median_bond_angstrom": 1.6}, "Ti": {"anions_around": 5.63, "median_bond_angstrom": 1.94}}, "largest_force_left_ev_angstrom": 0.036, "structure_from_learned_potential": {"lattice_angstrom": [[11.032, 0.0, 0.0], [0.0, 11.032, 0.0], [0.0, 0.0, 11.032]], "sites_fractional": [["O", 0.5256, 0.4697, 0.0765], ["O", 0.1728, 0.1365, 0.8144], ["O", 0.1596, 0.7637, 0.599], ["O", 0.429, 0.9713, 0.856], ["Be", 0.8995, 0.8458, 0.1975], ["O", 0.79, 0.8989, 0.8689], ["O", 0.4347, 0.9268, 0.5016], ["Be", 0.9189, 0.1121, 0.583], ["Ti", 0.2877, 0.9116, 0.1627], ["Be", 0.8903, 0.0982, 0.1138], ["O", 0.2618, 0.001, 0.6356], ["Be", 0.1532, 0.0698, 0.6953], ["Ti", 0.9661, 0.4576, 0.8355], ["O", 0.1816, 0.271, 0.9824], ["Be", 0.5382, 0.0075, 0.4584], ["O", 0.1435, 0.6088, 0.3496], ["Be", 0.238, 0.5693, 0.4562], ["Ti", 0.7536, 0.6605, 0.1994], ["Ti", 0.9084, 0.4784, 0.5292], ["Be", 0.1092, 0.1354, 0.206], ["O", 0.1257, 0.4958, 0.8208], ["O", 0.7012, 0.2761, 0.7068], ["O", 0.1324, 0.6177, 0.0552], ["O", 0.591, 0.7318, 0.1559], ["Ti", 0.0155, 0.7127, 0.6512], ["Ti", 0.0537, 0.1796, 0.9411], ["O", 0.2528, 0.8786, 0.9971], ["O", 0.4703, 0.3723, 0.5906], ["O", 0.6278, 0.1196, 0.867], ["O", 0.9941, 0.404, 0.6454], ["O", 0.4289, 0.2309, 0.9863], ["Be", 0.8427, 0.767, 0.8967], ["O", 0.9479, 0.2844, 0.8565], ["Ti", 0.2966, 0.8304, 0.5318], ["Ti", 0.396, 0.3696, 0.0765], ["O", 0.4086, 0.1715, 0.7429], ["Ti", 0.1731, 0.0914, 0.4623], ["Ti", 0.2003, 0.6468, 0.2101], ["O", 0.6108, 0.927, 0.7047], ["O", 0.4452, 0.3271, 0.2458], ["O", 0.7606, 0.8484, 0.2419], ["O", 0.7418, 0.5219, 0.1066], ["O", 0.7788, 0.4383, 0.8548], ["O", 0.8398, 0.1212, 0.4637], ["O", 0.9813, 0.7588, 0.9423], ["Be", 0.662, 0.3996, 0.1008], ["Ti", 0.3643, 0.8, 0.8783], ["O", 0.7543, 0.6213, 0.3551], ["O", 0.734, 0.7332, 0.6801], ["O", 0.3821, 0.6651, 0.9898], ["O", 0.3126, 0.5045, 0.17], ["O", 0.3944, 0.8067, 0.6935], ["Ti", 0.5991, 0.9072, 0.1978], ["Ti", 0.5972, 0.9528, 0.8858], ["Ti", 0.554, 0.7475, 0.6981], ["O", 0.6386, 0.2764, 0.4261], ["Ti", 0.0707, 0.8789, 0.0094], ["O", 0.6884, 0.3244, 0.2227], ["O", 0.8442, 0.1223, 0.9718], ["O", 0.9244, 0.9413, 0.09], ["O", 0.7576, 0.5176, 0.5845], ["Be", 0.8785, 0.9883, 0.9444], ["Be", 0.3918, 0.453, 0.296], ["O", 0.8401, 0.0701, 0.6909], ["Be", 0.7976, 0.5358, 0.9757], ["O", 0.2396, 0.335, 0.7073], ["O", 0.8199, 0.1124, 0.2402], ["O", 0.4912, 0.5662, 0.3086], ["O", 0.5417, 0.104, 0.5636], ["O", 0.2363, 0.7039, 0.8271], ["O", 0.6291, 0.9977, 0.3503], ["O", 0.5687, 0.5874, 0.7406], ["O", 0.8882, 0.3708, 0.4004], ["O", 0.627, 0.9662, 0.0522], ["Ti", 0.8087, 0.9835, 0.366], ["Ti", 0.4614, 0.6242, 0.1479], ["Ti", 0.2949, 0.2561, 0.8443], ["Ti", 0.589, 0.2611, 0.5907], ["O", 0.3435, 0.6839, 0.4672], ["O", 0.1985, 0.9224, 0.4048], ["Be", 0.1414, 0.4392, 0.6842], ["Ti", 0.7657, 0.2449, 0.8656], ["O", 0.1299, 0.8215, 0.1936], ["Be", 0.9892, 0.6425, 0.0407], ["O", 0.2839, 0.2098, 0.4855], ["Be", 0.5724, 0.3115, 0.2998], ["O", 0.0591, 0.1005, 0.5911], ["O", 0.3324, 0.4302, 0.9232], ["O", 0.7597, 0.6575, 0.9088], ["Be", 0.562, 0.2073, 0.9559], ["Ti", 0.7905, 0.2532, 0.3418], ["O", 0.6656, 0.2982, 0.9905], ["Be", 0.4741, 0.6458, 0.4265], ["O", 0.2118, 0.05, 0.1678], ["O", 0.9558, 0.9052, 0.325], ["Ti", 0.3109, 0.3618, 0.5476], ["O", 0.343, 0.7357, 0.2129], ["O", 0.0288, 0.9966, 0.9073], ["O", 0.7791, 0.8718, 0.5051], ["O", 0.9411, 0.5207, 0.9863], ["Ti", 0.4276, 0.021, 0.6795], ["O", 0.5777, 0.7, 0.5107], ["O", 0.947, 0.8509, 0.6872], ["O", 0.923, 0.6001, 0.748], ["Ti", 0.7309, 0.5706, 0.7566], ["O", 0.3139, 0.452, 0.4082], ["Ti", 0.7456, 0.699, 0.5034], ["Be", 0.0916, 0.8797, 0.3209], ["O", 0.0883, 0.1469, 0.3424], ["O", 0.9107, 0.7013, 0.1549], ["O", 0.9363, 0.6503, 0.5139], ["Ti", 0.7911, 0.9193, 0.6835], ["O", 0.5413, 0.7819, 0.8696], ["O", 0.1959, 0.5048, 0.5756], ["O", 0.4403, 0.9471, 0.2084], ["O", 0.0156, 0.1666, 0.1094], ["Ti", 0.2415, 0.5745, 0.9289]]}, "structure_after_r2scan": {"lattice_angstrom": [[11.087, 0.033, -0.222], [0.033, 10.936, -0.283], [-0.222, -0.283, 10.916]], "sites_fractional": [["O", 0.511, 0.4647, 0.0887], ["O", 0.1755, 0.164, 0.8136], ["O", 0.1372, 0.7985, 0.5835], ["O", 0.4303, 0.975, 0.8537], ["Be", 0.898, 0.8581, 0.1903], ["O", 0.7885, 0.9041, 0.8743], ["O", 0.4304, 0.9263, 0.5056], ["Be", 0.9255, 0.1151, 0.5876], ["Ti", 0.2854, 0.9032, 0.1818], ["Be", 0.8868, 0.109, 0.1173], ["O", 0.2656, 0.0024, 0.6444], ["Be", 0.1585, 0.0782, 0.6979], ["Ti", 0.9679, 0.4464, 0.8323], ["O", 0.2098, 0.2804, 0.016], ["Be", 0.5349, 0.0022, 0.4637], ["O", 0.1326, 0.5992, 0.3456], ["Be", 0.2122, 0.5646, 0.4638], ["Ti", 0.7517, 0.6736, 0.184], ["Ti", 0.9355, 0.4708, 0.5418], ["Be", 0.0993, 0.1337, 0.2096], ["O", 0.1271, 0.4831, 0.8205], ["O", 0.7321, 0.2595, 0.702], ["O", 0.1375, 0.6141, 0.0494], ["O", 0.5785, 0.7347, 0.1645], ["Ti", 0.0238, 0.7001, 0.6353], ["Ti", 0.0741, 0.1953, 0.9612], ["O", 0.2625, 0.8727, 0.0077], ["O", 0.5016, 0.3588, 0.5917], ["O", 0.6229, 0.1188, 0.8572], ["O", 0.0003, 0.3642, 0.6474], ["O", 0.4306, 0.2304, 0.9809], ["Be", 0.8737, 0.7752, 0.8647], ["O", 0.9545, 0.2804, 0.8774], ["Ti", 0.2929, 0.8322, 0.5417], ["Ti", 0.3735, 0.3552, 0.0863], ["O", 0.4049, 0.183, 0.7386], ["Ti", 0.1782, 0.0876, 0.4624], ["Ti", 0.1939, 0.6438, 0.2126], ["O", 0.6109, 0.9175, 0.7053], ["O", 0.4349, 0.323, 0.251], ["O", 0.7588, 0.8611, 0.2287], ["O", 0.732, 0.5348, 0.0833], ["O", 0.7824, 0.4366, 0.8481], ["O", 0.8384, 0.1268, 0.47], ["O", 0.9998, 0.7723, 0.9484], ["Be", 0.6532, 0.412, 0.0938], ["Ti", 0.3706, 0.8021, 0.881], ["O", 0.7408, 0.6248, 0.3347], ["O", 0.7292, 0.7266, 0.6708], ["O", 0.3835, 0.6637, 0.9986], ["O", 0.3009, 0.4981, 0.1788], ["O", 0.3936, 0.8055, 0.6921], ["Ti", 0.5918, 0.9105, 0.2002], ["Ti", 0.6075, 0.9507, 0.8901], ["Ti", 0.5555, 0.7401, 0.69], ["O", 0.6398, 0.2655, 0.4104], ["Ti", 0.0829, 0.9032, 0.0196], ["O", 0.6844, 0.3433, 0.2195], ["O", 0.8283, 0.1258, 0.9799], ["O", 0.9264, 0.9566, 0.0918], ["O", 0.7574, 0.5122, 0.5649], ["Be", 0.878, 0.9953, 0.9509], ["Be", 0.374, 0.4508, 0.3092], ["O", 0.8598, 0.0526, 0.6899], ["Be", 0.8039, 0.5436, 0.9628], ["O", 0.2535, 0.356, 0.6811], ["O", 0.8167, 0.1213, 0.2403], ["O", 0.473, 0.5595, 0.3217], ["O", 0.5527, 0.0992, 0.5736], ["O", 0.2469, 0.6969, 0.8176], ["O", 0.6256, 0.9912, 0.359], ["O", 0.5733, 0.5832, 0.7376], ["O", 0.8979, 0.3736, 0.4037], ["O", 0.6151, 0.9769, 0.0582], ["Ti", 0.8063, 0.9792, 0.38], ["Ti", 0.4569, 0.6159, 0.155], ["Ti", 0.3068, 0.2691, 0.8399], ["Ti", 0.6216, 0.2484, 0.579], ["O", 0.3244, 0.6748, 0.4824], ["O", 0.2049, 0.925, 0.3918], ["Be", 0.1342, 0.4359, 0.6759], ["Ti", 0.7674, 0.243, 0.8718], ["O", 0.122, 0.8109, 0.1945], ["Be", 0.9951, 0.6555, 0.0352], ["O", 0.3134, 0.1818, 0.4783], ["Be", 0.5713, 0.3174, 0.2923], ["O", 0.0663, 0.1009, 0.5897], ["O", 0.3385, 0.4311, 0.9179], ["O", 0.7841, 0.6644, 0.8861], ["Be", 0.5613, 0.2114, 0.9457], ["Ti", 0.7905, 0.2612, 0.3326], ["O", 0.6589, 0.3089, 0.9812], ["Be", 0.4551, 0.6434, 0.4365], ["O", 0.1732, 0.0279, 0.1523], ["O", 0.9549, 0.9114, 0.3279], ["Ti", 0.3444, 0.3319, 0.5475], ["O", 0.3365, 0.7367, 0.2263], ["O", 0.0358, 0.0188, 0.9159], ["O", 0.7852, 0.8728, 0.5067], ["O", 0.9458, 0.5289, 0.9791], ["Ti", 0.4354, 0.0197, 0.6851], ["O", 0.5661, 0.6951, 0.5126], ["O", 0.9327, 0.8097, 0.7284], ["O", 0.9259, 0.569, 0.7178], ["Ti", 0.7369, 0.5658, 0.7455], ["O", 0.2987, 0.442, 0.4329], ["Ti", 0.7411, 0.6681, 0.4975], ["Be", 0.087, 0.8762, 0.3195], ["O", 0.0984, 0.1577, 0.3464], ["O", 0.9075, 0.7112, 0.1464], ["O", 0.9211, 0.658, 0.5064], ["Ti", 0.7937, 0.9083, 0.6838], ["O", 0.5409, 0.7835, 0.8764], ["O", 0.1166, 0.5409, 0.5766], ["O", 0.432, 0.9603, 0.2149], ["O", 0.0099, 0.1886, 0.1168], ["Ti", 0.2457, 0.5762, 0.925]]}, "run_times": ["r²SCAN and HSE06 on the channel in our DFT code, 2 runs (3 to 12 atoms): 22 to 28 s each on 16 vCPUs (AMD EPYC, Intel Xeon).", "melt, quench and vibrations of the glass with PET-MAD, 6 runs (117 atoms): 2,431 to 4,009 s each on 4 vCPUs (AMD EPYC).", "r²SCAN relaxation of the glass in our DFT code, 6 runs (117 atoms): 171 to 417 s each on 16 vCPUs (AMD EPYC).", "levels of the glass in our DFT code, once with HSE06 and twice with dielectric-dependent PBE0, 6 runs (117 atoms): 434 to 1,098 s each on 16 vCPUs (AMD EPYC, Intel Xeon).", "melt and quench of the film with PET-MAD, 16 runs (142 atoms): 2,211 to 3,028 s each on 4 vCPUs (AMD EPYC).", "relaxation of the sheet on the film with PET-MAD and D3, 16 runs (178 atoms): 366 to 1,260 s each on 4 vCPUs (AMD EPYC, Intel Xeon).", "r²SCAN+rVV10 relaxation of the stack in our DFT code, 16 runs (178 atoms): 61 to 103 s each on 16 vCPUs (AMD EPYC, Intel Xeon)."]}